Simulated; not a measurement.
{"material": "amorphous Si₀.₆Al₀.₄O₁.₈ on monolayer MoSe₂", "family": "amorphous insulators on monolayer channels", "design": {"channel": "MoSe2", "host": "Si", "guest": "Al", "share": 0.4, "nitrogen": 0}, "what": "one cell of amorphous Si₀.₆Al₀.₄O₁.₈", "formula": "Al16O72Si24", "method": "Quenched from the melt with the learned potential PET-MAD, which also gave the vibrations, and relaxed with its cell in r²SCAN (our DFT code). The gap with vibrations is from one snapshot, so its difference from the gap at rest is noisy. A gap is at Γ. It passes over one filled level for every 20 anions, and up to as many empty ones that are spread over fewer than ten atoms. The optical permittivity is from r²SCAN in VASP.", "check_against_measurements": {"summary": "This method failed its check, against 20 barriers for holes by photoemission on MoS₂ and WS₂ of one or more layers. A change of insulator was 1.31 eV off (root mean square), where 0.5 was allowed and predicting no change gives 1.28. The values were 1.0 eV off, and the worst, one each of TiO₂ and ZnO, 2.5 eV. Three changes of channel on silica were 0.95 eV off, against 0.57. Six conduction edges by internal photoemission were from 0.4 eV too low to 1.4 eV too high. These figures are from before hydrogen was tethered to the anions in the melt. The channel's gap, which the barrier for electrons subtracts, is unchecked, as are the density, the permittivity and the bonds.", "properties": {}}, "caveats": ["By our own rule, a cell is partly crystallised if its cations' strongest Bragg peak is over half a perfect crystal's. Glassy ones have 0.15 to 0.4 of it, and some lie between.", "The hybrid's gaps of these glasses can miss those of real films by about 2 eV either way. Silica's is 9.9 eV against a measured 8.9 (Afanas'ev and Stesmans, 2000)."], "quench_ps": 13.8, "partly_crystallised": false, "density_g_cm3": 2.287, "optical_permittivity_zz": 2.185, "gap_ev": {"r2scan": 5.149, "hse06": 6.244, "dielectric_dependent_pbe0": 9.144, "dielectric_dependent_pbe0_with_vibrations": 8.674}, "cations": {"Al": {"anions_around": 4.438, "median_bond_angstrom": 1.805}, "Si": {"anions_around": 4.0, "median_bond_angstrom": 1.618}}, "largest_force_left_ev_angstrom": 0.043, "structure_from_learned_potential": {"lattice_angstrom": [[11.967, 0.0, 0.0], [0.0, 11.967, 0.0], [0.0, 0.0, 11.967]], "sites_fractional": [["O", 0.3236, 0.1329, 0.4032], ["O", 0.0156, 0.8588, 0.8757], ["O", 0.9548, 0.3262, 0.4043], ["O", 0.8207, 0.4343, 0.2683], ["Si", 0.5927, 0.1722, 0.2766], ["Si", 0.663, 0.2294, 0.0607], ["Al", 0.5624, 0.2172, 0.6721], ["Si", 0.5281, 0.0711, 0.8966], ["O", 0.3479, 0.5852, 0.0065], ["O", 0.5633, 0.7596, 0.4384], ["O", 0.2116, 0.8771, 0.7684], ["Si", 0.8227, 0.3365, 0.9095], ["O", 0.4799, 0.1917, 0.5395], ["O", 0.7223, 0.7965, 0.7459], ["O", 0.0928, 0.1995, 0.5166], ["Si", 0.6185, 0.7057, 0.7437], ["Al", 0.3184, 0.984, 0.4717], ["O", 0.899, 0.6717, 0.9286], ["O", 0.0409, 0.9683, 0.6383], ["Al", 0.0194, 0.3225, 0.0402], ["O", 0.3683, 0.478, 0.2103], ["Al", 0.0281, 0.2907, 0.7707], ["O", 0.5255, 0.4741, 0.8642], ["Si", 0.625, 0.4555, 0.7779], ["O", 0.1902, 0.9733, 0.9638], ["O", 0.2177, 0.7616, 0.3191], ["Si", 0.2848, 0.5108, 0.1079], ["O", 0.6158, 0.6326, 0.258], ["O", 0.193, 0.7501, 0.9435], ["O", 0.9709, 0.3326, 0.641], ["O", 0.4643, 0.5603, 0.3921], ["O", 0.0119, 0.74, 0.2805], ["O", 0.4289, 0.7457, 0.2729], ["Al", 0.1209, 0.7899, 0.4214], ["O", 0.5943, 0.3543, 0.6944], ["O", 0.7374, 0.4202, 0.8486], ["O", 0.0333, 0.5155, 0.3328], ["O", 0.904, 0.2649, 0.8353], ["O", 0.1378, 0.2012, 0.7327], ["Si", 0.1491, 0.8665, 0.8857], ["Si", 0.6815, 0.6916, 0.1518], ["Si", 0.9492, 0.403, 0.292], ["O", 0.0125, 0.3685, 0.1804], ["Si", 0.9757, 0.9727, 0.5252], ["O", 0.3462, 0.6437, 0.8118], ["O", 0.6077, 0.0759, 0.3681], ["O", 0.3032, 0.4037, 0.8373], ["O", 0.5152, 0.1212, 0.7732], ["Si", 0.9171, 0.7467, 0.1842], ["O", 0.6356, 0.355, 0.1045], ["Si", 0.2312, 0.335, 0.925], ["Al", 0.7534, 0.028, 0.6172], ["Si", 0.3191, 0.7043, 0.9275], ["O", 0.2506, 0.0577, 0.5985], ["O", 0.9457, 0.6142, 0.1386], ["O", 0.0573, 0.1847, 0.0516], ["O", 0.5706, 0.7102, 0.867], ["Si", 0.3193, 0.8232, 0.2616], ["Al", 0.3487, 0.0874, 0.2556], ["O", 0.2478, 0.5255, 0.3859], ["Si", 0.3673, 0.477, 0.3466], ["Si", 0.7322, 0.906, 0.8269], ["O", 0.7873, 0.7574, 0.2132], ["Al", 0.8625, 0.5658, 0.0215], ["O", 0.6484, 0.5764, 0.7128], ["O", 0.1848, 0.586, 0.1499], ["O", 0.6044, 0.7809, 0.0884], ["Si", 0.3706, 0.2433, 0.4752], ["O", 0.2732, 0.0695, 0.1323], ["O", 0.6775, 0.1511, 0.1706], ["O", 0.4666, 0.1629, 0.2292], ["Si", 0.919, 0.8021, 0.9516], ["Al", 0.1805, 0.119, 0.0248], ["O", 0.5353, 0.7661, 0.6504], ["O", 0.0944, 0.3525, 0.9002], ["Al", 0.3907, 0.514, 0.8608], ["O", 0.7802, 0.2427, 0.996], ["O", 0.1098, 0.4287, 0.5177], ["O", 0.9005, 0.4217, 0.9916], ["Si", 0.1905, 0.1819, 0.6129], ["Al", 0.5692, 0.0664, 0.5036], ["Si", 0.5522, 0.8443, 0.5425], ["Al", 0.6895, 0.3864, 0.2347], ["Al", 0.5447, 0.8141, 0.9616], ["Al", 0.3235, 0.9484, 0.0352], ["O", 0.2406, 0.3977, 0.0492], ["O", 0.7303, 0.5913, 0.0768], ["O", 0.1004, 0.6583, 0.4865], ["O", 0.2609, 0.207, 0.9414], ["Al", 0.069, 0.6138, 0.223], ["O", 0.6631, 0.1385, 0.5983], ["O", 0.3397, 0.9483, 0.3238], ["Si", 0.1258, 0.5362, 0.4417], ["O", 0.6548, 0.9339, 0.5515], ["O", 0.2996, 0.8497, 0.1355], ["O", 0.3965, 0.8124, 0.9577], ["O", 0.584, 0.1681, 0.971], ["Al", 0.1813, 0.931, 0.6424], ["O", 0.3859, 0.3517, 0.3971], ["O", 0.6236, 0.2966, 0.325], ["O", 0.7788, 0.007, 0.7557], ["O", 0.8058, 0.8741, 0.9336], ["Si", 0.0253, 0.3207, 0.5209], ["O", 0.953, 0.8265, 0.0823], ["O", 0.862, 0.0346, 0.5223], ["Si", 0.5182, 0.6751, 0.3423], ["O", 0.2221, 0.8725, 0.5124], ["O", 0.0168, 0.8977, 0.4272], ["O", 0.428, 0.02, 0.9658], ["O", 0.4586, 0.9501, 0.5216], ["O", 0.6071, 0.9433, 0.8878], ["O", 0.2866, 0.271, 0.5768]]}, "structure_after_r2scan": {"lattice_angstrom": [[12.047, 0.044, -0.182], [0.044, 11.229, -0.146], [-0.182, -0.146, 12.124]], "sites_fractional": [["O", 0.3178, 0.1211, 0.4064], ["O", 0.0152, 0.8675, 0.8813], ["O", 0.9515, 0.33, 0.4043], ["O", 0.8218, 0.4558, 0.2715], ["Si", 0.5893, 0.1964, 0.2778], ["Si", 0.6626, 0.243, 0.0635], ["Al", 0.5502, 0.2122, 0.6825], ["Si", 0.5306, 0.0777, 0.9029], ["O", 0.3393, 0.5639, 0.0116], ["O", 0.5786, 0.756, 0.4114], ["O", 0.2033, 0.8555, 0.7614], ["Si", 0.8305, 0.3222, 0.9147], ["O", 0.4721, 0.1905, 0.548], ["O", 0.7261, 0.8021, 0.7466], ["O", 0.0802, 0.1773, 0.52], ["Si", 0.6194, 0.7142, 0.7382], ["Al", 0.3248, 0.9705, 0.4707], ["O", 0.9127, 0.6713, 0.9356], ["O", 0.0522, 0.976, 0.6271], ["Al", 0.0385, 0.3267, 0.051], ["O", 0.3475, 0.465, 0.2156], ["Al", 0.0235, 0.283, 0.7703], ["O", 0.5418, 0.4801, 0.8894], ["Si", 0.6303, 0.4556, 0.7956], ["O", 0.1994, 0.9571, 0.9604], ["O", 0.1918, 0.749, 0.3033], ["Si", 0.2682, 0.4991, 0.1101], ["O", 0.6154, 0.6097, 0.2372], ["O", 0.1811, 0.7239, 0.9319], ["O", 0.9696, 0.3305, 0.6408], ["O", 0.4738, 0.5441, 0.3864], ["O", 0.9926, 0.7659, 0.2964], ["O", 0.414, 0.7178, 0.2693], ["Al", 0.1042, 0.8112, 0.412], ["O", 0.5805, 0.3562, 0.711], ["O", 0.7471, 0.4138, 0.8541], ["O", 0.0411, 0.5266, 0.3337], ["O", 0.9047, 0.2471, 0.8336], ["O", 0.1379, 0.1952, 0.7317], ["Si", 0.1468, 0.8518, 0.8782], ["Si", 0.6785, 0.6957, 0.1376], ["Si", 0.948, 0.4137, 0.2935], ["O", 0.0112, 0.3639, 0.1891], ["Si", 0.0028, 0.0354, 0.5173], ["O", 0.3453, 0.6175, 0.8155], ["O", 0.6201, 0.1071, 0.3753], ["O", 0.3176, 0.3745, 0.8493], ["O", 0.4956, 0.1215, 0.7822], ["Si", 0.9069, 0.7627, 0.191], ["O", 0.6481, 0.38, 0.1001], ["Si", 0.2277, 0.3149, 0.9214], ["Al", 0.7686, 0.0372, 0.6127], ["Si", 0.3089, 0.6821, 0.9266], ["O", 0.263, 0.0463, 0.604], ["O", 0.9481, 0.6251, 0.1502], ["O", 0.0604, 0.1761, 0.052], ["O", 0.5517, 0.7407, 0.8453], ["Si", 0.3058, 0.8028, 0.2555], ["Al", 0.3493, 0.0793, 0.2598], ["O", 0.2523, 0.537, 0.4018], ["Si", 0.3605, 0.4737, 0.3497], ["Si", 0.7425, 0.9201, 0.8259], ["O", 0.7752, 0.7699, 0.2096], ["Al", 0.8749, 0.5655, 0.0278], ["O", 0.6539, 0.5757, 0.7267], ["O", 0.1697, 0.5834, 0.1428], ["O", 0.5918, 0.7829, 0.0789], ["Si", 0.3619, 0.2377, 0.4816], ["O", 0.2813, 0.0588, 0.1319], ["O", 0.6663, 0.1616, 0.1719], ["O", 0.4613, 0.1662, 0.2417], ["Si", 0.9234, 0.8114, 0.9593], ["Al", 0.1795, 0.102, 0.0285], ["O", 0.5523, 0.7559, 0.6244], ["O", 0.0964, 0.3469, 0.8912], ["Al", 0.4031, 0.4914, 0.8732], ["O", 0.7759, 0.229, 0.9955], ["O", 0.1084, 0.4305, 0.5191], ["O", 0.9125, 0.4127, 0.9964], ["Si", 0.1917, 0.1699, 0.6176], ["Al", 0.5769, 0.0736, 0.5012], ["Si", 0.5716, 0.8393, 0.5223], ["Al", 0.6814, 0.4357, 0.2316], ["Al", 0.53, 0.8356, 0.9552], ["Al", 0.3282, 0.9306, 0.0364], ["O", 0.2154, 0.3782, 0.0515], ["O", 0.739, 0.5963, 0.0652], ["O", 0.0922, 0.6765, 0.4886], ["O", 0.2594, 0.1803, 0.9397], ["Al", 0.0789, 0.643, 0.2344], ["O", 0.6574, 0.1384, 0.6126], ["O", 0.336, 0.9302, 0.3216], ["Si", 0.1264, 0.5466, 0.4469], ["O", 0.6733, 0.9336, 0.5345], ["O", 0.2869, 0.8285, 0.1313], ["O", 0.3837, 0.7962, 0.9606], ["O", 0.5673, 0.1913, 0.9771], ["Al", 0.1831, 0.9129, 0.635], ["O", 0.3743, 0.3434, 0.3995], ["O", 0.6111, 0.3358, 0.3114], ["O", 0.7953, 0.0159, 0.7505], ["O", 0.8104, 0.8845, 0.9353], ["Si", 0.0182, 0.3234, 0.5214], ["O", 0.9487, 0.843, 0.0914], ["O", 0.8764, 0.0714, 0.5281], ["Si", 0.5213, 0.6593, 0.3279], ["O", 0.2282, 0.8583, 0.5041], ["O", 0.0443, 0.9577, 0.4146], ["O", 0.4548, 0.9895, 0.9775], ["O", 0.4722, 0.9461, 0.5073], ["O", 0.6236, 0.9648, 0.8848], ["O", 0.2726, 0.2714, 0.5742]]}, "run_times": ["r²SCAN and HSE06 on the channel in our DFT code, 2 runs (3 to 12 atoms): 10 to 58 s each on 16 vCPUs (AMD EPYC).", "melt, quench and vibrations of the glass with PET-MAD, 6 runs (112 atoms): 2,626 to 3,510 s each on 4 vCPUs (AMD EPYC).", "r²SCAN relaxation of the glass in our DFT code, 6 runs (112 atoms): 91 to 248 s each on 16 vCPUs (AMD EPYC, Intel Xeon).", "levels of the glass in our DFT code, once with HSE06 and twice with dielectric-dependent PBE0, 6 runs (112 atoms): 170 to 353 s each on 16 vCPUs (AMD EPYC, Intel Xeon).", "melt and quench of the film with PET-MAD, 16 runs (152 atoms): 1,633 to 2,027 s each on 4 vCPUs (AMD EPYC).", "relaxation of the sheet on the film with PET-MAD and D3, 16 runs (188 atoms): 135 to 854 s each on 4 vCPUs (AMD EPYC, Intel Xeon).", "r²SCAN+rVV10 relaxation of the stack in our DFT code, 16 runs (188 atoms): 65 to 359 s each on 16 vCPUs (AMD EPYC, Intel Xeon)."]}